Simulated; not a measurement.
{"property": "hyperfine couplings of a paramagnetic defect, as ESR and ENDOR would see them", "host": "silicon", "formula": "Si", "defect": "Sb on a site of Si next to an interstitial N", "symbol": "Sb_Si–N_i", "charge": 1, "spin_S": "1/2", "method": "Every coupling is calculated by DFT, and not measured, in the plane-wave PAW program VASP 6.6.1 (a patched build), with the tensors as in Szász, Hornos, Marsman and Gali (Phys. Rev. B 88, 075202). Each is under its method's name: the screened hybrid HSE06; DD-PBE0, an unscreened hybrid with a share of 1/ε∞ = 0.089 of exact exchange (with ε∞ from HSE06 in our DFT code); the meta-GGA r²SCAN; or the GGA PBEsol. With less exact exchange a trapped carrier tends to spread further. The cell has 216 sites, on r²SCAN's lattice from our DFT code, with the Γ point alone, a cutoff of 400 eV and the PAW files N, Sb_d_GW and Si_GW. The starting structure and the spin came from an earlier search over sites, shapes and spins, in r²SCAN and HSE06 in our DFT code. HSE06 relaxed it at that spin, aiming at forces under 0.05 eV/Å. Each method was then made self-consistent at that one structure and spin, from HSE06's orbitals. To show the one k-point's error, which is probably smaller in the hybrids, PBEsol was also run on a 2×2×2 Monkhorst–Pack mesh. The contact term includes VASP's perturbative term for the core's polarisation at N, which VASP finds with a GGA's potential in every method. It leaves out the frozen core's polarisation at Sb and Si. The calculation is scalar-relativistic, with no spin–orbit coupling, and so has no g shift and no orbital term. It has no vibrations either. Nuclear spins, moments and abundances are from EasySpin's table, after Stone (IAEA INDC(NDS)-0658 and 0650).", "lab_check": "For nuclei other than transition-metal guests' own, the method passed its check against 73 measured couplings of 45 centres: HSE06's median error in a coupling's size was 7%, with 65 within 30%. DD-PBE0's was 7%, r²SCAN's 10% and PBEsol's 19%. HSE06's median error in 16 measured quadrupole couplings' sizes was 8%, and 58 of 71 centres had the point group of their source's model. Signs weren't checked, and many of the measured values were read from abstracts or from others' tables. Another 8 measured centres have no finished calculation.", "known_error": "In tests in HSE06 on a few centres, the largest coupling of the atom with the most spin changed by up to 7% in a cell twice as large (5 centres, in SiC, AlN, Si₃N₄ and HfO₂), by up to 3% with a higher cutoff and finer grids (9 centres), and by under 1% when relaxed further (10). In the first two of those tests, weaker couplings changed by up to 11% and 6%. All of those were at the Γ point. For five more centres in smaller cells of InGaZnO₄, In₂O₃ and ZnO, three of them at a mean-value point, the higher cutoff and finer grids changed none by over 4%. In narrower gaps the spin reaches further, and the errors are larger: for Se⁺ in Si, in PBEsol, 512 sites on a mesh changed the nearest Si's coupling by about 20%, and a weaker one by over a factor of two. Each PAW file was tested on a few small radicals or free ions, against all-electron X2C in PySCF in the same functional, with the coupling's operator by our own code. Each isotope below has VASP's error in a for the worst test with s-like spin, and for the worst with pure p or d spin, whose a comes from polarisation alone, where there was such a test. Those errors are percentages of the all-electron HSE06 value, and a positive one lies on the side away from zero. With p or d spin, much of r²SCAN's and PBEsol's difference from HSE06 in a is this error in the core's treatment, so b and the atoms' spins compare the functionals more fairly. The field gradients weren't tested in that way. Quadrupole couplings of B, Zn, Ga, Ge and In may be somewhat off. Searching 61 defects again, with three times the random moves, found a lower state at 7 of their 183 stable charges (4%).", "definitions": "Couplings are for H = S·A·I, with the state's whole spin S, and include the sign of the isotope's magnetic moment. The isotropic part a is the contact term. The axial part b is half of the dipolar principal value of largest size, so an axial tensor has a + 2b along its axis and a − b across it. At g = 2, 28.0 MHz splits a line by 1 mT. Vzz is the electric field gradient's principal value of largest size, and η is |Vxx − Vyy|/|Vzz|. In the methods other than HSE06, b and Vzz are from the principal values whose axes lie nearest to HSE06's. An atom's spin is the net spin, in electrons, of all the space that is nearer to it than to any other atom, so a vacancy's is shared among its neighbours. The parts by angular momentum are those within its PAW sphere, which misses much of a diffuse orbital and can take in some of a neighbour's. Places are in Å from the defect's middle. They and the axes are in the Cartesian frame of the primitive cell below. A small v is a vacancy.", "notes": ["In PBEsol the largest coupling of the atom with the most spin differs between the one k-point and the mesh by 21% of the larger, so the other methods' values may be rough too."], "structure_in_HSE06": {"in_words": "One N lies between the sites, with 3 Si at 1.73 to 1.77 Å. One Sb lies 0.30 Å from a 4-fold site of Si, with 4 Si at 2.57 to 2.67 Å. Those two atoms are 3.77 Å apart.", "atoms_as_element_x_y_z_spin": ["N -0.50 -1.29 -1.28 0.02", "Sb 0.50 1.29 1.28 0.04", "Si 1.18 -1.02 -1.01 0.42", "Si -1.22 -0.16 -0.16 0.02", "Si -1.04 -2.48 -2.48 0.02", "Si 2.02 0.00 2.92 0.00", "Si 2.02 2.92 0.00 0.00", "Si -0.88 2.89 2.89 0.11", "Si -2.26 -1.21 -4.00 0.01", "Si -2.26 -4.01 -1.20 0.01"]}, "spin_on_all_atoms_by_element": {"HSE06": {"N": 0.02, "Sb": 0.04, "Si": 0.93}, "DD-PBE0": {"N": 0.02, "Sb": 0.04, "Si": 0.94}, "r²SCAN": {"N": 0.02, "Sb": 0.04, "Si": 0.94}, "PBEsol": {"N": 0.01, "Sb": 0.04, "Si": 0.95}, "PBEsol on the mesh": {"N": 0.02, "Sb": 0.05, "Si": 0.93}}, "isotopes": {"¹²¹Sb": {"I": "5/2", "γ/2π_MHz/T": 10.255, "Q_barn": -0.543, "natural_abundance_percent": 57.21, "tests_on_radicals": {"with s-like spin": {"all_electron_a_in_HSE06_MHz": 2781, "VASP's_error_percent": {"HSE06": 3, "r²SCAN": -2, "PBEsol": 7}}, "with pure p spin": {"all_electron_a_in_HSE06_MHz": -213, "VASP's_error_percent": {"HSE06": 0, "r²SCAN": 128, "PBEsol": -37}}, "VASP's_error_in_b_in_HSE06_percent": 0}}, "¹⁴N": {"I": "1", "γ/2π_MHz/T": 3.078, "Q_barn": 0.02044, "natural_abundance_percent": 99.632, "tests_on_radicals": {"with s-like spin": {"all_electron_a_in_HSE06_MHz": 127, "VASP's_error_percent": {"HSE06": 2, "r²SCAN": 13, "PBEsol": 5}}, "with pure p spin": {"all_electron_a_in_HSE06_MHz": 26.2, "VASP's_error_percent": {"HSE06": 6, "r²SCAN": 67, "PBEsol": 22}}, "VASP's_error_in_b_in_HSE06_percent": 3}}, "²⁹Si": {"I": "1/2", "γ/2π_MHz/T": -8.465, "natural_abundance_percent": 4.6832, "tests_on_radicals": {"with s-like spin": {"all_electron_a_in_HSE06_MHz": -416, "VASP's_error_percent": {"HSE06": 1, "r²SCAN": -5, "PBEsol": 2}}, "with pure p spin": {"all_electron_a_in_HSE06_MHz": -145, "VASP's_error_percent": {"HSE06": 3, "r²SCAN": -15, "PBEsol": 8}}, "VASP's_error_in_b_in_HSE06_percent": -1}}}, "about_the_shells": "No symmetry was imposed on the runs. The approximate point group has those of the crystal's operations that keep the nearby atoms within 0.07 Å (0.2 Å in a flexible network, if its bonds match), and the main spins and their couplings within 15%, in HSE06 or on a mesh if one was run. Spins and tensors are averaged over it, since the supercell and its k-point often have less symmetry than the defect. Where they split like nuclei by more than that, the group found is too low. A shell is the nuclei of one element that lie about as far from the defect's middle and whose principal values match within about 5% of the largest, by symmetry or by chance. Its values are their mean, and its place, neighbours and axis are those of one of them. Only the defect's own atoms, those with the most spin and the most strongly coupled are given, and none that lies nearly as close to the defect's image in the next cell. The values are for one frozen structure, whose spin can be gathered on fewer atoms than ESR finds. A real centre that hops or tunnels between like distortions shows their average, and one on another of the host's sites may differ.", "approximate_point_group": "Cs", "shells": [{"nucleus": "¹²¹Sb", "count": 1, "role": "the defect's own", "place_Å": "0.50 1.29 1.28", "from_the_nearest_atom_with_the_most_spin_Å": 3.32, "neighbours": "4 Si at 2.57 to 2.67 Å", "spin_on_each_atom": {"HSE06": 0.045, "DD-PBE0": 0.045, "r²SCAN": 0.035, "PBEsol": 0.041, "PBEsol on the mesh": 0.052}, "spin_in_its_sphere_in_HSE06": {"s": 0.016, "p": -0.007, "d": 0.013}, "isotropic_a_MHz": {"HSE06": 735, "DD-PBE0": 713, "r²SCAN": 734, "PBEsol": 618, "PBEsol on the mesh": 713}, "axial_b_MHz": {"HSE06": -33.0, "DD-PBE0": -24.4, "r²SCAN": -37.1, "PBEsol": -13.2, "PBEsol on the mesh": -16.1}, "principal_values_in_HSE06_MHz": [789, 747, 669], "axis_of_b_in_HSE06": "-0.49 0.62 0.62", "quadrupole_coupling_eQVzz/h_MHz": {"HSE06": -129, "DD-PBE0": -130, "r²SCAN": -126, "PBEsol": -135, "PBEsol on the mesh": -123}, "η_in_HSE06": 0.16}, {"nucleus": "¹⁴N", "count": 1, "role": "the defect's own", "caution": "Some of these results are doubtful; see the notes after them.", "place_Å": "-0.50 -1.29 -1.28", "from_the_nearest_atom_with_the_most_spin_Å": 1.73, "neighbours": "3 Si at 1.73 to 1.77 Å", "spin_on_each_atom": {"HSE06": 0.022, "DD-PBE0": 0.018, "r²SCAN": 0.022, "PBEsol": 0.013, "PBEsol on the mesh": 0.021}, "spin_in_its_sphere_in_HSE06": {"s": 0.001, "p": 0.009}, "isotropic_a_MHz": {"HSE06": 4.2, "DD-PBE0": 3.6, "r²SCAN": 6.29, "PBEsol": 2.24, "PBEsol on the mesh": 3.62}, "core's_part_of_a_in_HSE06_MHz": -0.66, "axial_b_MHz": {"HSE06": 1.05, "DD-PBE0": 0.87, "r²SCAN": 0.93, "PBEsol": 0.54, "PBEsol on the mesh": 0.97}, "principal_values_in_HSE06_MHz": [6.3, 3.24, 3.05], "axis_of_b_in_HSE06": "0.07 0.71 0.71", "quadrupole_coupling_eQVzz/h_MHz": {"HSE06": -2.57, "DD-PBE0": -2.48, "r²SCAN": -2.47, "PBEsol": -2.27, "PBEsol on the mesh": -2.36}, "η_in_HSE06": 0.59, "notes_on_the_results": {"caution": ["Between the one k-point and the mesh, PBEsol differs by over a third in this shell's largest hyperfine coupling, so every method is rough there."]}}, {"nucleus": "²⁹Si", "count": 1, "role": "the one with the most spin in HSE06", "place_Å": "1.18 -1.02 -1.01", "neighbours": "1 N at 1.73 Å and 2 Si at 2.29 Å", "spin_on_each_atom": {"HSE06": 0.422, "DD-PBE0": 0.372, "r²SCAN": 0.406, "PBEsol": 0.278, "PBEsol on the mesh": 0.338}, "spin_in_its_sphere_in_HSE06": {"s": 0.019, "p": 0.147, "d": 0.002}, "isotropic_a_MHz": {"HSE06": -149, "DD-PBE0": -119, "r²SCAN": -173, "PBEsol": -89.7, "PBEsol on the mesh": -119}, "axial_b_MHz": {"HSE06": -49.0, "DD-PBE0": -43.8, "r²SCAN": -47.6, "PBEsol": -33.0, "PBEsol on the mesh": -39.7}, "principal_values_in_HSE06_MHz": [-247, -99.9, -99.1], "axis_of_b_in_HSE06": "-0.10 0.70 0.70"}, {"nucleus": "²⁹Si", "count": 1, "place_Å": "-0.88 2.89 2.89", "from_the_nearest_atom_with_the_most_spin_Å": 5.89, "neighbours": "3 Si at 2.34 to 2.36 Å and 1 Sb at 2.66 Å", "spin_on_each_atom": {"HSE06": 0.107, "DD-PBE0": 0.103, "r²SCAN": 0.113, "PBEsol": 0.089, "PBEsol on the mesh": 0.102}, "spin_in_its_sphere_in_HSE06": {"s": 0.009, "p": 0.04}, "isotropic_a_MHz": {"HSE06": -77.1, "DD-PBE0": -71.9, "r²SCAN": -86.1, "PBEsol": -62.8, "PBEsol on the mesh": -83.8}, "axial_b_MHz": {"HSE06": -12.8, "DD-PBE0": -12.3, "r²SCAN": -13.3, "PBEsol": -10.6, "PBEsol on the mesh": -11.7}, "principal_values_in_HSE06_MHz": [-103, -64.7, -64.0], "axis_of_b_in_HSE06": "-0.55 0.59 0.59"}, {"nucleus": "²⁹Si", "count": 1, "place_Å": "-1.04 -2.48 -2.48", "from_the_nearest_atom_with_the_most_spin_Å": 3.04, "neighbours": "1 N at 1.77 Å and 3 Si at 2.33 to 2.44 Å", "spin_on_each_atom": {"HSE06": 0.016, "DD-PBE0": 0.017, "r²SCAN": 0.018, "PBEsol": 0.018, "PBEsol on the mesh": 0.016}, "spin_in_its_sphere_in_HSE06": {"s": 0.006, "p": 0.005, "d": 0.001}, "isotropic_a_MHz": {"HSE06": -51.4, "DD-PBE0": -53.7, "r²SCAN": -54.9, "PBEsol": -54.4, "PBEsol on the mesh": -46.9}, "axial_b_MHz": {"HSE06": -1.82, "DD-PBE0": -1.78, "r²SCAN": -1.76, "PBEsol": -1.61, "PBEsol on the mesh": -1.82}, "principal_values_in_HSE06_MHz": [-55.1, -50.1, -49.2], "axis_of_b_in_HSE06": "0.77 0.45 0.45"}, {"nucleus": "²⁹Si", "count": 2, "place_Å": "3.37 -4.01 -1.24", "from_the_nearest_atom_with_the_most_spin_Å": 3.72, "neighbours": "4 Si at 2.33 to 2.36 Å", "spin_on_each_atom": {"HSE06": 0.031, "DD-PBE0": 0.031, "r²SCAN": 0.031, "PBEsol": 0.029, "PBEsol on the mesh": 0.031}, "spin_in_its_sphere_in_HSE06": {"s": 0.003, "p": 0.01, "d": 0.001}, "isotropic_a_MHz": {"HSE06": -24.2, "DD-PBE0": -20.8, "r²SCAN": -24.5, "PBEsol": -16.1, "PBEsol on the mesh": -22.2}, "axial_b_MHz": {"HSE06": -3.68, "DD-PBE0": -3.63, "r²SCAN": -3.73, "PBEsol": -3.33, "PBEsol on the mesh": -3.44}, "principal_values_in_HSE06_MHz": [-31.5, -20.9, -20.1], "axis_of_b_in_HSE06": "-0.60 0.47 0.64"}, {"nucleus": "²⁹Si", "count": 2, "place_Å": "4.70 -5.36 0.15", "from_the_nearest_atom_with_the_most_spin_Å": 5.7, "neighbours": "4 Si at 2.34 to 2.36 Å", "spin_on_each_atom": {"HSE06": 0.012, "DD-PBE0": 0.012, "r²SCAN": 0.012, "PBEsol": 0.011, "PBEsol on the mesh": 0.013}, "spin_in_its_sphere_in_HSE06": {"s": 0.001, "p": 0.003, "d": 0.001}, "isotropic_a_MHz": {"HSE06": -11.6, "DD-PBE0": -10.9, "r²SCAN": -11.7, "PBEsol": -9.67, "PBEsol on the mesh": -10.9}, "axial_b_MHz": {"HSE06": -1.21, "DD-PBE0": -1.17, "r²SCAN": -1.19, "PBEsol": -1.03, "PBEsol on the mesh": -1.25}, "principal_values_in_HSE06_MHz": [-14.0, -10.6, -10.2], "axis_of_b_in_HSE06": "-0.55 0.61 -0.57"}, {"nucleus": "²⁹Si", "count": 1, "place_Å": "-0.80 5.58 5.59", "from_the_nearest_atom_with_the_most_spin_Å": 9.54, "neighbours": "4 Si at 2.36 to 2.37 Å", "spin_on_each_atom": {"HSE06": 0.011, "DD-PBE0": 0.011, "r²SCAN": 0.011, "PBEsol": 0.012, "PBEsol on the mesh": 0.013}, "spin_in_its_sphere_in_HSE06": {"s": 0.001, "p": 0.003}, "isotropic_a_MHz": {"HSE06": -9.85, "DD-PBE0": -9.6, "r²SCAN": -11.1, "PBEsol": -8.44, "PBEsol on the mesh": -9.77}, "axial_b_MHz": {"HSE06": -1.16, "DD-PBE0": -1.19, "r²SCAN": -1.27, "PBEsol": -1.21, "PBEsol on the mesh": -1.22}, "principal_values_in_HSE06_MHz": [-12.2, -8.92, -8.46], "axis_of_b_in_HSE06": "0.64 -0.54 -0.54"}], "agreement_between_methods": {"about": "Each is against HSE06. The overlap is 1 − Σ|s − s′|/Σ(|s| + |s′|) over all atoms, and is 1 where their spins are the same. The counts and the mean are over the shells above that have a principal value of 5 MHz or more in HSE06, and the mean is of the changes' sizes, in the principal value whose axis lies nearest to that of HSE06's largest.", "DD-PBE0": {"overlap_of_the_atoms'_spins": 0.94, "shells_with_the_same_sign_of_a": "8 of 8", "same_strongest_shell": true, "mean_change_in_the_largest_principal_value_percent": 8}, "r²SCAN": {"overlap_of_the_atoms'_spins": 0.96, "shells_with_the_same_sign_of_a": "8 of 8", "same_strongest_shell": true, "mean_change_in_the_largest_principal_value_percent": 8}, "PBEsol": {"overlap_of_the_atoms'_spins": 0.82, "shells_with_the_same_sign_of_a": "8 of 8", "same_strongest_shell": true, "mean_change_in_the_largest_principal_value_percent": 23}}, "host_crystal": {"space_group": "Fd-3m", "primitive_cell_Å": ["0.0000 2.7221 -2.7221", "-2.7221 -2.7221 0.0000", "0.0000 2.7221 2.7221"], "supercell_matrix": [[-3, -6, -3], [-3, 0, 3], [-3, 0, -3]], "nearest_image_Å": 16.3}, "run_times": ["a rough start in PBEsol or PBEsol+U, an HSE06 relaxation, and the couplings in HSE06 and then in the three other methods, and in PBEsol on a mesh, in VASP (217 atoms): 5,252 s on 32 vCPUs (AMD EPYC)."]}